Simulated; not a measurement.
{"formula": "Sr2YFe2AlO7", "space_group": "Ima2", "property": "effective masses", "method": {"name": "r²SCAN+U without spin–orbit coupling or phonons, as the bare bands' conductivity masses, averaged over each edge's carriers at 300 K", "program": "The DFT code and BoltzTraP2 26.3.1"}, "notes": ["A carrier's mass is the harmonic mean over directions.", "The distance to the next band is the least at one k-point, among the states within 0.1 eV of the edge.", "The moments are held in their order, which a real crystal may have lost at 300 K. Another order, even of nearly the same energy, can halve or double a heavy mass.", "These masses can depend strongly on the U, and with the same U two codes differed by a quarter in one of our tests. Real carriers in such a crystal may hop as small polarons, which are left out.", "Coordinates of k are in the reciprocal axes of the conventional cell.", "The remaining notes are on the crystal's structure and ground state.", "In our tests on oxides, the gap in r²SCAN with a U missed measured ones by 0.5 eV on average, and was about as often too wide as too narrow.", "r²SCAN+U can choose the wrong magnetic order, or give one to a crystal that really has none."], "caution": "Some of these results are doubtful; see the notes after them.", "structure": {"cell": {"a": 21.856, "b": 5.763, "c": 5.529}, "sites": [["Sr", "8c", 0.1558, 0.0207, 0], ["Y", "4a", 0, 0, 0.0243], ["Fe", "8c", 0.0812, 0.5049, 1.0072], ["Al", "4b", 0.25, 0.5719, 0.0086], ["O", "4b", 0.25, 0.6803, 0.3119], ["O", "8c", 0.063, 0.2017, 0.7775], ["O", "8c", 0.0724, 0.7037, 0.7208], ["O", "8c", 0.1806, 0.0693, 0.4604]], "relaxed_in": "r²SCAN+U (U = 2.5 eV on Fe)", "starting_structure": "a calculated one from the Materials Project"}, "values": {"electron_mass_mₑ": 0.71, "electron_masses_by_direction_mₑ": {"along a": 0.57, "along b": 0.8, "along c": 0.81}, "electron_density_of_states_mass_mₑ": 0.68, "effective_density_of_conduction_states_at_300_K_per_cm3": 1.4e+19, "conduction_bottom_at": "Γ", "distance_to_the_next_conduction_band_of_its_spin_eV": 0.77, "hole_mass_mₑ": 4.6, "hole_masses_by_direction_mₑ": {"along b": 3.4, "along c": 3.8, "along a": 10}, "hole_density_of_states_mass_mₑ": 3.5, "effective_density_of_valence_states_at_300_K_per_cm3": 1.6e+20, "valence_top_at": "zone-boundary point k = (0.5, 0.5, 0)", "distance_to_the_next_valence_band_of_its_spin_eV": 0.16}, "ground_state": {"method": "r²SCAN+U", "program": "dft", "energy_above_hull_meV_per_atom": 62, "magnetic_order": "antiferromagnetic"}, "notes_on_the_results": {"notes": ["The remaining notes are on the crystal's structure and ground state.", "The lowest calculated mixture of competing phases rests on the fitted energy of Fe, with which that metal's compounds are usually off by 0.1 eV for each of its atoms, and seldom by over 0.3. Alloys and other metal-rich compounds of Fe are left out in r²SCAN+U, and one of them might lower the mixture."], "on_the_method": {"known_error": "We have no test on magnets or on bands as narrow as its holes', whose masses depend strongly on the functional and the U, and whose real carriers often hop as small polarons."}}, "run_times": {"this_property": ["r²SCAN+U single point with band energies, 5 runs (26 atoms, 147 k-points, spin-polarised): from 66 s (bands at 50 k-points) to 3.9 min (bands at 320 k-points) on 16 vCPUs (AMD EPYC), summing to 13 min.", "BoltzTraP2, band interpolation and Boltzmann transport (26 atoms, 6 bands, 354 irreducible k-points): 5 s on 4 vCPUs (AMD EPYC).", "Together these used 3.4 vCPU-hours."]}}